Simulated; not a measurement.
{"formula": "Cu2MgSiS4", "space_group": "I-42m", "property": "point defect", "of": {"defect": "N on S's site"}, "method": {"name": "DD-RSH-CAM supercell at one k-point, with the atoms held where r²SCAN left them after a search in PBEsol, and corrected for its size", "program": "VASP 6.6.1, with our DFT code for the band gap and the permittivities, and pydefect 0.10.1 for the correction", "known_error": "Four deep acceptors' levels were 0.4 to 1.2 eV deeper than measured."}, "notes": ["Charges from +1 to −1 were calculated, in a supercell of 48 atoms whose images lie 9.9 Å apart. There, at one mean-value k-point, away from Γ, VASP relaxed eight defect structures with PBEsol, and then, with r²SCAN, the best at each charge that the defect held. A relaxation stops, often at its first step in the second functional, once it is predicted to gain under 4 meV more in the first or 8 meV in the second, and that gain is counted. One that runs out of steps may have up to 50 meV left. The size correction (after Kumagai and Oba) uses a static permittivity of 8.2.", "Only the nearest neighbours are listed, so longer bonds may be left out.", "The remaining notes are on the crystal's structure and ground state.", "r²SCAN puts Cu's and Ag's filled d levels too high, so such a compound's gap is typically 0.6 to 1.1 eV too narrow, and can close."], "caution": "Some of these results are doubtful; see the notes after them.", "structure": {"cell": {"a": 5.391, "c": 10.228}, "sites": [["Cu", "4d", 0, 0.5, 0.25], ["Mg", "2a", 0, 0, 0], ["Si", "2b", 0, 0, 0.5], ["S", "8i", 0.2249, 0.2249, 0.3742]], "relaxed_in": "r²SCAN", "starting_structure": "a calculated one from the Open Quantum Materials Database"}, "values": {"host_band_gap_eV": 3.74, "stable_charges": [0, -1], "further_charges_may_be_stable": true, "transition_levels": [{"charges": "0/-1", "above_valence_band_eV": 1.58, "below_conduction_band_eV": 2.16}]}, "ground_state": {"method": "r²SCAN", "program": "our DFT code", "energy_above_hull_meV_per_atom": 3, "magnetic_order": "none"}, "notes_on_the_results": {"notes": ["VASP then ran DD-RSH-CAM on three of the defect's structures and on the perfect cell, with the atoms held. Those are the states that were stable in r²SCAN or might become so, and the hybrid hasn't tested any other charge. The valence-band top is the perfect cell's highest level, moved by r²SCAN's step from its k-point to the true top, and the gap of 3.7 eV is DD-RSH-CAM's by our DFT code. DD-RSH-CAM's share of exact exchange falls from 100% at short range to 16% at long range, which is the inverse of the crystal's electronic permittivity, and is half way between at 0.4 Å. In our tests DD-RSH-CAM gives Cu₂O its measured gap, but makes those of CuCl, CuBr and CuI 0.5 to 0.8 eV too wide.", "As the Fermi level rises through the gap, the defect's charge goes from 0 to −1. (0/−1) lies 1.58 eV above the valence-band top and 2.16 eV below the conduction-band bottom. No positive state was found to be stable in the gap (but no starting structure put a second hole into the first one's distortion).", "Counting from the valence-band top, the study from r²SCAN's energies, in HSE06's gap of 3.0 eV, has (0/−1) at 0.77 eV. That puts (0/−1) 2.20 eV below HSE06's conduction-band bottom. That study's energy at a charge of 0 isn't plain r²SCAN's, whose self-interaction tends to spread a carrier. The trapped hole's energy is taken from its orbital, as calculated in the same structure without that carrier.", "At a charge of −1, it has 1 Si at 1.68 Å, 2 Cu at 2.00 Å and 1 Mg at 2.03 Å, where S had 1 Si at 2.14 Å, 2 Cu at 2.30 Å and 1 Mg at 2.46 Å. At a charge of 0, with one unpaired electron and 84% of the atoms' spin on one Cu, it has 1 Si at 1.71 Å, 2 Cu at 1.95 Å and 1 Mg at 2.08 Å, where S had 1 Si at 2.14 Å, 2 Cu at 2.30 Å and 1 Mg at 2.46 Å, and lies 0.3 Å off the site.", "At a charge of 0, DD-RSH-CAM leaves a force of 1.2 eV/Å, net of any in the perfect cell, on an atom, so that state might gain up to some tenths of an eV by relaxing. With self-interaction taken out, the study in r²SCAN traps a hole 0.77 eV from the valence-band top, at a charge of 0. Methods can differ by half an eV or more on such a carrier, even on one structure."]}, "run_times": {"this_property": ["Our DFT code, r²SCAN DFPT permittivity and Born charges with their ground state (8 atoms, 5×5×5 k-mesh, further k-points of its own for the field's response): 10 s on 16 vCPUs (AMD EPYC).", "Our DFT code, RPA@r²SCAN dielectric matrix at one q-point with its ground state (8 atoms, 4 k-points, 1,334 empty bands, 150 eV screening cutoff): 20 s on 16 vCPUs (Intel Xeon).", "Our DFT code, DD-RSH-CAM single point (8 atoms, 75 k-points): 15 s on 16 vCPUs (Intel Xeon).", "Our DFT code, DD-RSH-CAM's screened stand-in single point with band energies (8 atoms, 75 k-points, bands at 4 k-points): 39 s on 16 vCPUs (AMD EPYC).", "Our DFT code, r²SCAN single point (8 atoms, 75 k-points): 7 s on 4 vCPUs (Intel Xeon).", "Our DFT code, HSE06 single point with band energies (8 atoms, 75 k-points, bands at 4 k-points): 22 s on 16 vCPUs (Intel Xeon).", "Our DFT code, r²SCAN single point with band energies (8 atoms, 147 k-points, bands at 4 k-points): 7 s on 4 vCPUs (Intel Xeon).", "Our DFT code, r²SCAN DFPT Γ-point phonons, permittivity and Born charges with their ground state (8 atoms, 5×5×5 k-mesh, further k-points of its own for the field's response): 21 s on 16 vCPUs (AMD EPYC).", "pydefect, finite-size charge corrections, 13 runs: 1 to 4 s each on 4 vCPUs, summing to 29 s.", "Its runs, timed or not, include those on the perfect crystal, and the semilocal search for the defect's structures."]}}